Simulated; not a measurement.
{"formula": "La3S4", "space_group": "I-43d", "property": "relaxed structure and ground state", "method": {"name": "SCAN", "program": "VASP 6.6.1", "in_general": "The crystal is relaxed with density functional theory in VASP, a plane-wave PAW code, using SCAN, a meta-GGA functional, with spin. DFT starts from a learned potential's guess (PET-MAD or PET-OMat) where that lies near the starting structure, and from the starting structure too where the guess goes far. A few collinear magnetic orders are tried wherever a moment survives, and the relaxation keeps the starting symmetry unless such an order lowers it. All this is at 0 K, for perfectly ordered crystals, without zero-point energy, spin–orbit coupling, a Hubbard U or long-range dispersion forces. VASP gives the energies, forces and stresses, and our own optimiser moves the atoms and the cell, with the stress corrected for the finite cutoff."}, "values": {"volume_Å3_per_atom": 23.89, "density_g_per_cm3": 5.41, "formation_energy_eV_per_atom": -2.473, "band_gap_eV": 0.0, "magnetic_order": "none"}, "structure": {"cell": {"a": 8.745}, "sites": [["La", "12a", 0.375, 0, 0.25], ["S", "16c", 0.0744, 0.0744, 0.0744]], "relaxed_in": "SCAN", "starting_structure": "a measured one from the Crystallography Open Database", "before_relaxation": {"space_group": "I-43d", "cell": {"a": 8.73}, "sites": [["La", "12a", 0.375, 0, 0.25], ["S", "16c", 0.075, 0.075, 0.075]]}}, "measured": ["Measured at an unlisted temperature: a = 8.730 Å (Bulletin de la Societe Chimique de France, page 30, 1969; COD 1539565). The relaxed volume is 0.5% larger. In the measured cell, the relaxed fractional coordinates put every atom within 0.01 Å of its measured place."], "notes_on_the_results": {"notes": ["Relaxed La₃S₄: space group I-43d, 14 atoms in the primitive cell, 23.89 Å³ per atom, 5.41 g/cm³", "Neighbours: La has 8 S (4 at 2.94 and 4 at 3.11 Å). S has 6 La (3 at 2.94 and 3 at 3.11 Å).", "Formation energy: −2.473 eV per atom, from double hcp La (space group P6_3/mmc) and orthorhombic S₈ (space group Fddd).", "Magnetism: no moments. No lower state came from starting with parallel spins.", "Band gap (SCAN): none, so it is a metal. The density of states at the Fermi level, averaged over about 0.1 eV, is 0.93 per eV per atom."]}, "run_times": {"this_calculation": ["VASP, SCAN single point, 4 runs (14 atoms): from 2.0 min (5×5×5 k-mesh, light settings) to 7.2 min (5×5×5 k-mesh, spin-polarised, light settings) on 4 vCPUs (AMD EPYC), summing to 16 min.", "The learned potential PET-OMat, finite-difference Hessian to precondition DFT's relaxation (14 atoms): 9 s on 4 vCPUs (Intel Xeon).", "VASP, SCAN relaxation (14 atoms, 4×4×4 k-mesh, 3 steps): 2.7 min on 16 vCPUs (AMD EPYC).", "VASP, SCAN single point with band energies (14 atoms, 6×6×6 k-mesh, bands at 32 k-points): 5.5 min on 16 vCPUs (AMD EPYC).", "Together these used 3.3 vCPU-hours."]}}